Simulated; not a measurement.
{"property": "adsorption energy", "adsorbate": "CoCp(CO)2", "adsorbate_name": "dicarbonyl(cyclopentadienyl)cobalt", "adsorbate_formula": "C7H5CoO2", "surface": "bare C54-TiSi₂(001)", "series": ["Adsorption of compounds of Co on bare C54-TiSi₂(001), changing the ligands", "Adsorption of CoCp(CO)2 on bare silicides and aluminides, changing the compound"], "definition": "The energy of the slab with one adsorbate, less those of the relaxed clean slab and the free adsorbate, so that a negative one means binding. It has no zero-point, thermal or spin–orbit term.", "method": "Plane-wave PAW DFT, with a dipole correction and Gaussian smearing of 0.2 eV, extrapolated to none. r²SCAN+rVV10 relaxed the slabs at a cutoff of 570 eV with a shifted 2×2 mesh, and their energies are single points with a Γ-centred 3×3 mesh. rev-vdW-DF2, vdW-DF2 and optB88-vdW each relaxed the lowest structure and its references again, with no search of its own (so a looser form may be lower in it) and with the slab scaled to its own lattice, at 510 eV (570 for vdW-DF2 and optB88-vdW). The free adsorbate is in a box, at Γ with 0.01 eV of smearing, relaxed from a conformer that the learned potential OrbMol chose. The DFT code's cutoffs are the middle of a smooth edge, and its single points have its search for lower electronic states. The slab's runs have no spin, and that with the adsorbate was tested for a magnetic state.", "slab": "The slab was cut from the bulk crystal, with 4 atomic layers. The lowest 2 are held at the bulk's places. Its cell has 32 Ti and 64 Si, and one adsorbate on one side, which is 0.64 per nm².", "search": "The learned potential PET-MAD with D3 and another learned potential proposed poses from 240 starts and 48 further moves. DFT took a few steps in 15 trials, and went on to relax 5. The search was for the whole molecule, and didn't look for its reactions, whose products may lie much lower. A further search with PET-MAD, from 80 more starts, let the molecule's ligands slip on its metal, and DFT's trials include its best whole poses. Starts were put in contact, so a barrier may lie between the gas and a structure here.", "known_errors": "This sort of face wasn't checked against measurements. On others r²SCAN+rVV10 mostly bound small adsorbates too strongly, with mean errors of 23% for atoms, radicals and CO on bare metals, 31% for other molecules there and 41% on bare conducting compounds. Against the RPA on its own structures, on Cu, Ru, Mo and TiN, r²SCAN+rVV10 bound molecules more strongly by 0.42 eV on average (44%, in 38 cases), and atoms and radicals by 0.45 eV (12%, in 17). rev-vdW-DF2 did so by 21% and 13%. In 70 random cases, two searches that were at least as thorough as this one differed by over 0.05 eV in five (by up to 1.2 eV, or about 50%), and in a sixth only one of them found a minimum with the molecule whole. So a lower structure is missed in a few per cent or more. In 25 cases, 1.3 to 2 times the area moved the energy by 0.02 eV on average (1%), and 0.19 at most. On ten metallic faces two more held layers moved CO's and O's energies by 0.06 eV on average (2%), and by 0.13 at most.", "notes": ["This four-layer slab takes a slight (2×1) distortion, which is calculated and not a measured one.", "The energies here count from a higher, metastable form."], "adsorption_energy_eV": {"r²SCAN+rVV10": -3.29, "rev-vdW-DF2": -3.05, "vdW-DF2": null, "optB88-vdW": -3.05}, "why_null": {"vdW-DF2": "The slab doesn't keep its form in that functional, where atoms of the clean one moved by up to 1.0 Å."}, "agreement": "The 3 functionals agree on the sign. They span 0.24 eV, or 7% of r²SCAN+rVV10's value.", "lower_product_from_another_start": {"about": "So in r²SCAN+rVV10 the whole adsorbate is at best metastable. The barrier to this wasn't calculated and may be high, and other products may lie lower.", "binding": "It is split into C5H5Co (bonded to the surface's Si and Ti), CO (bonded to the surface's Ti) and CO (bonded to the surface's Si and Ti). Within the adsorbate 2 Co–C bonds opened.", "energy_from_the_same_zero_eV": {"r²SCAN+rVV10": -3.56, "rev-vdW-DF2": -3.49, "vdW-DF2": null, "optB88-vdW": -3.61}, "why_null": {"vdW-DF2": "The slab doesn't keep its form in that functional, where atoms of the clean one moved by up to 1.0 Å."}}, "in_r²SCAN+rVV10": {"geometry": {"about": "A bond here is a distance within 0.4 Å of the sum of two covalent radii, or 0.3 Å with H.", "binding": "1 of its C is bonded to 2 Si and 1 Ti of the surface; 1 of its O is bonded to 1 Ti of the surface; 1 of its C is bonded to 1 Si and 1 Ti of the surface; its Co is bonded to 1 Si and 1 Ti of the surface; 1 of its O is bonded to 1 Si and 1 Ti of the surface. Within the slab 2 Si–Si bonds opened and 3 Si–Si bonds formed.", "bonds_to_the_surface": {"adsorbate C (which had bonds to 1 Co and 1 O) to surface Ti": {"ang": [2.12, 2.18], "bond_index_ICOBI": [0.56, 0.36]}, "adsorbate O (which had bonds to 1 C) to surface Ti": {"ang": [2.04, 2.16], "bond_index_ICOBI": [0.45, 0.34]}, "adsorbate Co (which had bonds to 7 C) to surface Ti": {"ang": [2.69], "bond_index_ICOBI": [0.26]}, "adsorbate O (which had bonds to 1 C) to surface Si": {"ang": [1.78], "bond_index_ICOBI": [0.5]}, "adsorbate C (which had bonds to 1 Co and 1 O) to surface Si": {"ang": [1.88, 2.07, 2.17], "bond_index_ICOBI": [0.78, 0.36, 0.4]}, "adsorbate Co (which had bonds to 7 C) to surface Si": {"ang": [2.54], "bond_index_ICOBI": [0.32]}}, "height_of_its_lowest_C_over_the_outermost_Si_and_Ti_ang": 0.97, "its_most_changed_bonds_free_and_adsorbed_ang": {"C–O": [[1.15, 1.489], [1.15, 1.255]], "Co–C": [[1.716, 1.958], [1.714, 1.811], [2.063, 2.09], [2.092, 2.07]], "C–C": [[1.405, 1.417], [1.441, 1.431], [1.415, 1.424], [1.437, 1.429]]}, "largest_move_in_the_slab_but_for_H_ang": {"Si": 0.47}, "shortest_distance_to_its_periodic_images_ang": 7.25}, "parts_of_the_energy_eV": {"straining_the_slab": 0.47, "straining_the_adsorbate": 5.35, "joining_the_two_in_those_shapes": -9.11}, "rVV10's_term_within_the_whole_eV": -0.68, "bader_charges_e": {"net_on_the_adsorbate's_atoms": -3.11, "at_its_closest_bonds_before_and_after": {"surface Ti": [1.23, 1.36], "adsorbate O (which had bonds to 1 C)": [-1.19, -1.2], "adsorbate Co (which had bonds to 7 C)": [0.67, 0.55], "adsorbate C (which had bonds to 1 Co and 1 O)": [0.97, -1.03]}}, "dipole_of_the_free_adsorbate_debye": 3.1, "work_function_clean_and_covered_eV": [3.84, 3.7], "d_band_centre_of_the_clean_site_from_the_fermi_level_eV": {"Ti": 0.96}, "other_relaxed_structures": [{"binding": "Its Co is bonded to 1 Si and 1 Ti of the surface; 2 of its O are each bonded to 1 Ti of the surface; 2 of its C are each bonded to 2 Si and 1 Ti of the surface.", "closest_bonds": ["adsorbate Co (which had bonds to 7 C) to surface Ti, 2.47 Å", "adsorbate O (which had bonds to 1 C) to surface Ti, 1.92 Å"], "energy_from_the_same_zero_eV": -3.27}, {"binding": "2 of its O are each bonded to 1 Ti of the surface; its Co is bonded to 2 Si and 1 Ti of the surface; 1 of its C is bonded to 1 Si and 1 Ti of the surface; 1 of its C is bonded to 2 Si and 1 Ti of the surface.", "closest_bonds": ["adsorbate O (which had bonds to 1 C) to surface Ti, 1.93 Å", "adsorbate Co (which had bonds to 7 C) to surface Ti, 2.59 Å"], "energy_from_the_same_zero_eV": -3.26}, {"binding": "2 of its O are each bonded to 1 Ti of the surface; its Co is bonded to 1 Si and 1 Ti of the surface; 1 of its C is bonded to 2 Si and 1 Ti of the surface; 1 of its C is bonded to 1 Si and 1 Ti of the surface; 1 of its C is bonded to 1 Ti of the surface.", "closest_bonds": ["adsorbate O (which had bonds to 1 C) to surface Ti, 1.90 Å", "adsorbate O (which had bonds to 1 C) to surface Ti, 2.05 Å"], "energy_from_the_same_zero_eV": -3.25}], "structure": {"about": "In Å, from the slab's nearest atom, with z along the outward normal.", "cell_ang": [[12.547, 0.0, 0.0], [-1.763, 12.492, 0.0], [0.0, 0.0, 27.0]], "adsorbate": ["Co -0.94 -3.09 2.11", "C 0.34 -4.25 3.29", "C 0.89 -2.95 3.11", "C -0.05 -2.01 3.63", "C -1.17 -2.72 4.13", "C -0.94 -4.11 3.90", "H 0.79 -5.17 2.96", "H 1.86 -2.72 2.69", "H 0.05 -0.93 3.60", "H -2.06 -2.29 4.56", "H -1.62 -4.91 4.13", "C -1.05 -1.54 0.92", "O -1.25 -0.10 1.27", "C -2.60 -3.55 1.56", "O -3.61 -4.13 2.05"], "nearest_atoms_of_the_slab": ["Si 0.00 0.00 0.00", "Si -2.44 -2.22 -0.15", "Ti -4.04 -4.19 0.05", "Ti 0.54 -2.55 -0.06", "Ti -2.87 0.46 -0.04", "Si -0.99 -4.67 0.11", "Si 1.49 -5.34 -0.01", "Si 3.33 -3.33 -0.09", "Si -1.20 2.82 -0.10", "Si -3.06 -6.61 -0.10", "Si 0.10 -1.31 -2.21", "Si -4.84 -1.36 0.04", "Si -2.50 -0.82 -2.19", "Ti -1.64 -3.42 -2.19", "Si 2.44 -0.26 -0.03", "Ti -0.74 1.31 -2.13", "Si -5.62 -6.51 -0.09", "Si -6.68 -3.42 -0.11", "Ti 1.51 2.19 -0.09", "Ti -0.38 -7.26 -0.11"]}}, "as_the_other_functionals_relaxed_it": {"rev-vdW-DF2": {"lattice_longer_by_percent": 0.6, "binding": "1 of its C is bonded to 2 Si and 1 Ti of the surface; 1 of its O is bonded to 1 Ti of the surface; 1 of its C is bonded to 1 Si and 1 Ti of the surface; its Co is bonded to 1 Si and 1 Ti of the surface; 1 of its O is bonded to 1 Si and 1 Ti of the surface. Within the slab 1 Si–Si bond opened and 1 Si–Si bond formed.", "bond_from_its_C_to_Ti_ang": 2.13}, "optB88-vdW": {"lattice_longer_by_percent": 1.0, "binding": "1 of its C is bonded to 2 Si and 1 Ti of the surface; 1 of its O is bonded to 1 Ti of the surface; 1 of its C is bonded to 1 Si and 1 Ti of the surface; 1 of its O is bonded to 1 Si and 1 Ti of the surface; its Co is bonded to 1 Si of the surface. Within the slab 3 Si–Si bonds opened and 3 Si–Si bonds formed.", "bond_from_its_C_to_Ti_ang": 2.13}}, "orbital_levels_from_the_vacuum_eV": {"about": "An empty level within 1.2 eV of the vacuum is left out.", "r²SCAN+rVV10": {"free_adsorbate": {"highest_filled": -5.24, "lowest_empty": -2.22}}}, "runs_below": "They are those on the slab with its adsorbate, and any that ran out of memory. The references' had like inputs, and are left out with their warnings. The first steps were stopped after six on purpose, which the DFT code can call a failure.", "run_times": ["relaxations with a learned potential, and not DFT (111 atoms): 40 s on one shared H100.", "search for poses with the learned potential PET-MAD-S 1.6.0 and D3, 2 runs (111 atoms): 1,483 to 1,872 s each on 16 vCPUs (AMD EPYC).", "r²SCAN+rVV10 first steps from several poses in the DFT code, 5 runs (111 atoms): 409 to 1,680 s each on 8 vCPUs (AMD EPYC, Intel Xeon).", "r²SCAN+rVV10 relaxation, 6 runs (111 atoms): 699 to 2,276 s each on 8 vCPUs (AMD EPYC, Intel Xeon).", "r²SCAN+rVV10 single point (111 atoms): 953 s on 32 vCPUs (Intel Xeon).", "r²SCAN+rVV10 single point, 4 runs (111 atoms): 228 to 666 s each on 16 vCPUs (AMD EPYC, Intel Xeon).", "rev-vdW-DF2 relaxation, 2 runs (111 atoms): 1,117 to 1,165 s each on 8 vCPUs (Intel Xeon).", "rev-vdW-DF2 single point, 2 runs (111 atoms): 83 to 163 s each on 16 vCPUs (AMD EPYC, Intel Xeon).", "vdW-DF2 relaxation, 2 runs (111 atoms): 809 to 812 s each on 8 vCPUs (AMD EPYC).", "vdW-DF2 single point, 2 runs (111 atoms): 258 to 259 s each on 16 vCPUs (Intel Xeon).", "optB88-vdW relaxation, 2 runs (111 atoms): 614 to 950 s each on 8 vCPUs (AMD EPYC, Intel Xeon).", "optB88-vdW single point, 2 runs (111 atoms): 75 to 138 s each on 16 vCPUs (AMD EPYC, Intel Xeon)."]}